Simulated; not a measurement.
{"formula": "In3SnI5", "space_group": "P2_1/c", "property": "relaxed structure and formation energy", "method": {"name": "r²SCAN+rVV10", "program": "our DFT code"}, "notes": ["A learned potential took the relaxation's first steps, and DFT finished it. No distortion of lower symmetry was looked for, except any that an order of spins or orbitals brings, so the crystal may be unstable against one.", "The values with spin–orbit coupling rest on a further run, with no atom moved. All the others leave it out. In our tests on six compounds, our DFT code and VASP differed by 0.01 eV per atom on average in the coupling's effect on the formation energy.", "The hull is built from a list of measured and predicted phases of these elements, in the same method. Most of those were relaxed by a learned potential and then loosely by DFT, which in a few left the potential's cell as it was.", "A label such as In1 counts that element's sites, in the structure's order.", "The formation energy is relative to fcc In, grey Sn and solid I₂.", "The gap of a halide in r²SCAN+rVV10 is typically 25 to 35% too narrow, by our tests."], "values": {"formation_energy_eV_per_atom": -0.515, "energy_above_hull_meV_per_atom": 8, "cohesive_energy_eV_per_atom": 2.59, "band_gap_eV": 2.06, "gap_is_direct": false, "least_direct_gap_eV": 2.07, "density_g_per_cm3": 5.42, "volume_Å3_per_atom": 37.37, "magnetic_order": "none", "formation_energy_with_spin_orbit_eV_per_atom": -0.497, "band_gap_with_spin_orbit_eV": 1.96, "least_direct_gap_with_spin_orbit_eV": 1.97, "dimensions_of_bonding": 3, "is_polar": false, "nearest_neighbours_Å": {"Sn–I": 3.04, "In–I": 3.33, "In–In": 3.4}, "neighbours": {"In1": "8 I at 3.33 to 3.77 Å and 1 In at 3.40 Å", "In2": "8 I at 3.40 to 3.89 Å and 1 In at 3.82 Å", "In3": "1 In at 3.40 Å and 7 I at 3.41 to 3.74 Å [1 more I at 3.88 Å]", "Sn": "6 I at 3.04 to 3.41 Å [SnI₆ octahedron, uneven bonds, angles 80 to 114°]", "I1, I2 and I3": "1 Sn at 3.04 to 3.15 Å and 5 In at 3.33 to 3.89 Å", "I4": "2 Sn at 3.26 and 3.41 Å and 4 In at 3.42 to 3.73 Å", "I5": "1 Sn at 3.20 Å and 4 In at 3.40 to 3.68 Å"}, "lowest_mixture_of_other_formulas": [{"formula": "InI", "space_group": "Cmcm", "share_of_atoms": 0.667, "formation_energy_eV_per_atom": -0.522, "structure_is_from": "the Materials Project"}, {"formula": "SnI2", "space_group": "P3m1", "share_of_atoms": 0.333, "formation_energy_eV_per_atom": -0.523, "structure_is_by_analogy": true}], "energy_above_that_mixture_meV_per_atom": 8}, "structure": {"cell": {"a": 8.753, "b": 8.908, "c": 17.487, "beta": 99.38}, "sites": [["In", "4e", 0.1134, 0.1051, 0.2521], ["In", "4e", 0.215, 0.0467, 0.5267], ["In", "4e", 0.3791, 0.6733, 0.7503], ["Sn", "4e", 0.2961, 0.0328, 0.9161], ["I", "4e", 0.0153, 0.705, 0.6058], ["I", "4e", 0.1269, 0.7205, 0.8869], ["I", "4e", 0.251, 0.0358, 0.7403], ["I", "4e", 0.381, 0.1298, 0.1067], ["I", "4e", 0.4605, 0.15, 0.4002]], "relaxed_in": "r²SCAN+rVV10", "before_relaxation": {"source": "a calculated one from the Materials Project", "space_group": "P2_1/c", "cell": {"a": 8.964, "b": 9.003, "c": 17.761, "beta": 99.34}, "sites": [["In", "4e", 0.109, 0.1045, 0.2513], ["In", "4e", 0.2239, 0.0463, 0.5241], ["In", "4e", 0.3812, 0.6775, 0.7523], ["Sn", "4e", 0.2961, 0.0363, 0.9131], ["I", "4e", 0.0095, 0.7115, 0.6065], ["I", "4e", 0.1303, 0.7239, 0.8869], ["I", "4e", 0.2522, 0.0385, 0.7401], ["I", "4e", 0.3856, 0.1252, 0.1048], ["I", "4e", 0.4557, 0.1475, 0.3976]]}}, "notes_on_the_results": {"notes": ["Through its 8 I, In1 shares faces with 8 In and 2 Sn, and corners with 6 In and 3 Sn. Through its 8 I, In2 shares faces with 5 In and 1 Sn, edges with 2 In, and corners with 9 In and 6 Sn. Through its 7 I, In3 shares faces with 4 In and 2 Sn, edges with 3 In, and corners with 7 In and 3 Sn. Through its 6 I, Sn shares faces with 5 In, an edge with 1 Sn, and corners with 12 In.", "Another structure of this formula, one from the Materials Project in space group C2/c, is level with the crystal, and has nearly the same volume.", "The relaxed crystal is itself among the listed phases, one from the Materials Project, and the Materials Project or the COD lists a sample in its space group.", "No moments survive from a start with parallel spins.", "The band gap is indirect, from a point near k = (0.24, 0, −0.02) to a point near k = (0.24, 0.08, 0.15). At their nearest, the two edges' k-points lie 0.08 Å⁻¹ apart. The least direct gap lies at a point near k = (0.24, 0, 0.09). Here k is in the reciprocal axes of the conventional cell."], "on_the_method": {"known_error": "On compounds with a large volume per atom in our tests, it missed measured formation enthalpies by 0.06 eV per atom and volumes by 1.7% on average. Its competing phases and elements may have used any of our builds. Put on one zero, their energies agreed within 0.13 meV per atom in nine of ten, but about one magnetic run in fifty ended in another state."}}, "run_times": {"relaxation_and_ground_state": ["The learned potential PET-MAD, first guess at the structure, which DFT may not use (36 atoms): 11 s on 4 vCPUs (AMD EPYC).", "Our DFT code, r²SCAN+rVV10 single point, 2 runs (36 atoms): 6 s (9 k-points) and 13 s (8 k-points, spin-polarised) on 16 vCPUs (AMD EPYC).", "Our DFT code, r²SCAN+rVV10 relaxation, 2 runs (36 atoms): 21 s (36 k-points, 2 steps) and 41 s (8 k-points, 10 steps) on 16 vCPUs (AMD EPYC).", "Our DFT code, r²SCAN+rVV10 single point with band energies, 4 runs (36 atoms, 8 k-points): from 21 s (bands at 12 k-points) to 2.8 min (bands at 47 k-points) on 16 vCPUs, summing to 4.0 min.", "Our DFT code, r²SCAN+rVV10+SOC single point with band energies (36 atoms, 9 k-points, bands at 15 k-points): 93 s on 16 vCPUs (Intel Xeon).", "Together these used 1.8 vCPU-hours."]}}